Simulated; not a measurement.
{"formula": "KSn2(PO4)3", "space_group": "R-3c", "property": "refractive index and optical absorption", "method": {"name": "r²SCAN by independent particles, moved to HSE06's gap, without excitons, local fields, phonons or spin–orbit coupling", "program": "dft", "known_error": "In our tests on 54 crystals with direct gaps over 1.2 eV, it missed the refractive index measured below the gap by 3% on average, while Abbe numbers were about a quarter too high, and absorption near the edge was often only half the measured."}, "notes": ["The remaining notes are on the crystal's structure and ground state.", "The gap in r²SCAN is typically 20 to 30% too narrow, by our tests."], "caution": "The crystal's structure or ground state is in some doubt; see the notes after the results.", "values": {"refractive_index_at_long_wavelengths": 1.6, "electronic_permittivity": 2.55, "refractive_index_at_589_nm": 1.61, "refractive_index_at_589_nm_by_polarisation": {"across c": 1.61, "along c": 1.62}, "birefringence_at_long_wavelengths": 0.013, "birefringence_at_589_nm": 0.013, "abbe_number": 68, "onset_of_direct_absorption_at_1_per_μm_eV": 6.54, "onset_above_band_gap_eV": 1.2, "onset_of_direct_absorption_at_10_per_μm_eV": 6.98, "direct_absorption_at_589_nm_per_μm": 0, "efficiency_of_an_ideal_solar_cell_0.5_μm_thick_by_direct_absorption_percent": 0.0}, "structure": {"cell": {"a": 8.552, "c": 23.658}, "sites": [["K", "6b", 0, 0, 0], ["Sn", "12c", 0, 0, 0.1513], ["P", "18e", 0.2883, 0, 0.25], ["O", "36f", 0.0252, 0.1944, 0.9035], ["O", "36f", 0.0556, 0.2188, 0.1984]], "relaxed_in": "r²SCAN", "starting_structure": "a calculated one from the Materials Cloud three-dimensional crystals database, as copied in the data set Massive Atomic Diversity"}, "ground_state": {"method": "r²SCAN", "program": "dft", "energy_above_hull_meV_per_atom": 8, "magnetic_order": "none"}, "notes_on_the_results": {"notes": ["Every transition is moved up by 1.18 eV, which makes the least direct gap 5.34 eV, as in HSE06. That is also its band gap.", "The transition across r²SCAN's least direct gap, at Γ, is forbidden or nearly so: its Kane energy 2|p|²/m is under 0.01 eV. The first transition at that point whose mean Kane energy is 1 eV or more lies 1.69 eV higher.", "Direct absorption that is under 1 per μm, but can still matter in a thick piece, begins at the least direct gap of 5.34 eV.", "The polarisations' onsets lie close together: their spread, from where one reaches 1 per μm to where all do, is 0.06 eV.", "Up to 12 eV, the mean ε₂, smoothed by 0.1 eV, has peaks of 1.1 at 7.4 eV and 3.6 at 11.5 eV.", "The onsets share the error of HSE06's gap. In our tests on crystals other than halides to which it gave 4 to 6 eV, HSE06 missed 14 measured band gaps by 0.4 eV on average, nearly always too narrow, and 28 edges of absorption by as much, either way.", "The remaining notes are on the crystal's structure and ground state.", "The crystal lies 8 meV per atom above another structure of this formula, a measured one (COD 2230978) in space group R-3."]}, "run_times": {"this_property": ["HSE06 single point with band energies (36 atoms, 16 k-points, bands at 2 k-points): 35 s on 16 vCPUs (AMD EPYC).", "r²SCAN single point with independent-particle optics (36 atoms, 50 k-points, 231 bands, k·p interpolation between the k-points): 1.7 min on 4 vCPUs (AMD EPYC).", "r²SCAN single point with independent-particle optics (36 atoms, 50 k-points, 1 k-point for the optics, 62 empty bands): 36 s on 4 vCPUs (AMD EPYC).", "Together these used 19 vCPU-minutes."]}}